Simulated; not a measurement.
{"formula": "CaAs", "space_group": "P-62m", "property": "electric field gradients and quadrupole couplings", "method": {"name": "r²SCAN+rVV10", "program": "dft", "known_error": "In our tests on 74 crystals, 83 quadrupole couplings of various elements lay typically 10% from the measured ones, and within 25% four times in five, though small ones can be far off."}, "notes": ["The gradients are for atoms at rest. Vzz is the tensor's principal value of largest size. A coupling is the size of eQVzz/h, for the isotope's tabulated quadrupole moment Q (Stone, IAEA, INDC(NDS)-0833, 2021). A site's number counts its element's sites in the structure's order."], "caution": "The crystal's structure or ground state is in some doubt; see the notes after the results.", "values": {"sites": {"Ca1": {"Vzz_1e21_V_per_m2": -0.8, "asymmetry": 0.02, "isotope": "43Ca", "quadrupole_coupling_size_MHz": 0.788, "highest_NQR_line_MHz": 0.169}, "Ca2": {"Vzz_1e21_V_per_m2": -0.94, "asymmetry": 0.17, "isotope": "43Ca", "quadrupole_coupling_size_MHz": 0.928, "highest_NQR_line_MHz": 0.198}, "As1": {"Vzz_1e21_V_per_m2": 31.4, "asymmetry": 0.0, "Vzz_axis": "along c (towards a neighbouring As)", "isotope": "75As", "quadrupole_coupling_size_MHz": 236, "highest_NQR_line_MHz": 118}, "As2": {"Vzz_1e21_V_per_m2": 33.3, "asymmetry": 0.0, "Vzz_axis": "along c (towards a neighbouring As)", "isotope": "75As", "quadrupole_coupling_size_MHz": 250, "highest_NQR_line_MHz": 125}}}, "structure": {"cell": {"a": 7.831, "c": 5.884}, "sites": [["Ca", "3f", 0.3156, 0, 0], ["Ca", "3g", 0.6497, 0, 0.5], ["As", "2e", 0, 0, 0.2878], ["As", "4h", "1/3", "2/3", 0.2172]], "relaxed_in": "r²SCAN+rVV10", "starting_structure": "a measured one from the Crystallography Open Database"}, "ground_state": {"method": "r²SCAN+rVV10", "program": "dft", "energy_above_hull_meV_per_atom": 0, "magnetic_order": "none"}, "notes_on_the_results": {"notes": ["By Löwdin's projections, As1's p orbital along the axis of Vzz holds 0.97 electrons, and the two across it 1.52 each on average; As2's p orbital along the axis of Vzz holds 0.95 electrons, and the two across it 1.52 each on average. These counts move charge from anions to cations, so they compare only between sites with like neighbours, and to about 0.03 electron. They can explain a change of tens of percent in a gradient, but no smaller one.", "The remaining notes are on the crystal's structure and ground state.", "Learned potentials relaxed some other structures of this formula and put them higher, and DFT didn't calculate them, so one may still be lower.", "In r²SCAN+rVV10, a gap as narrow as this crystal's is often half the real one, or less."]}, "run_times": {"this_property": ["r²SCAN+rVV10 single point with electric field gradients (12 atoms, 175 k-points): 14 s on 4 vCPUs (AMD EPYC).", "r²SCAN+rVV10 single point (12 atoms, 175 k-points): 18 s on 4 vCPUs (AMD EPYC).", "Together these used 2.1 vCPU-minutes."]}}